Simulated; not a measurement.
{"formula": "Ag2Zn3F8", "space_group": "C2/m", "property": "self-trapping of a carrier as a small polaron", "of": {"carrier": "electron"}, "method": {"name": "r²SCAN supercell at one k-point, searched from several distortions in PBEsol, with the carrier's self-interaction avoided by taking its energy from an orbital of the distorted, neutral cell and its forces from a run with a twentieth of it", "program": "VASP 6.6.1, with our DFT code for the permittivities", "known_error": "In 34 cases in oxides and halides, of which only three were free holes, it agreed with measurement on whether a carrier traps itself."}, "notes": ["A starting distortion around a single atom was calculated for Ag and Zn, and for no other element.", "Only a few of the crystal's bonds and sites were distorted, so a trap elsewhere isn't ruled out.", "The remaining notes are on the crystal's structure and ground state.", "r²SCAN puts Cu's and Ag's filled d levels too high, so such a compound's gap is typically 1 to 2 eV too narrow, and can close."], "structure": {"cell": {"a": 10.942, "b": 6.244, "c": 5.277, "beta": 92.03}, "sites": [["Ag", "4i", 0.2786, 0, 0.9839], ["Zn", "2a", 0, 0, 0], ["Zn", "4h", 0, 0.2585, 0.5], ["F", "4i", 0.0974, 0, 0.6749], ["F", "4i", 0.3969, 0, 0.3633], ["F", "8j", 0.0988, 0.223, 0.1886]], "relaxed_in": "r²SCAN", "starting_structure": "a calculated one from the Alexandria database"}, "values": {"trapping_energy_eV": 0.0}, "ground_state": {"method": "r²SCAN", "program": "our DFT code", "energy_above_hull_meV_per_atom": 57, "magnetic_order": "none"}, "notes_on_the_results": {"notes": ["The supercell has 78 atoms, and its images lie 10.6 Å apart. In that cell, at one mean-value k-point, away from Γ, VASP relaxed four starting distortions with PBEsol, in which none bound the electron, and then the likeliest of them with r²SCAN. In r²SCAN, at that k-point, the undistorted cell's lowest empty orbital is 48% on Ag, 27% on F and 25% on Zn, counting only what lies within spheres about the atoms, which would miss much of it if it is s-like.", "No self-trapped electron was found. From the likeliest starting structure it spread too far to count as localised in both functionals, even when the forces that it exerts on the atoms were artificially increased. So the trapping energy is given as 0. A large polaron, wider than the cell, isn't ruled out."]}, "run_times": {"this_property": ["Our DFT code, r²SCAN single point (13 atoms, 50 k-points): 7 s on 4 vCPUs (Intel Xeon).", "Our DFT code, r²SCAN DFPT Γ-point phonons, permittivity and Born charges with their ground state (13 atoms, 90 k-points, further k-points of its own for the field's response): 63 s on 16 vCPUs (Intel Xeon)."]}}